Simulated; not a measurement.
{"material": "amorphous Sc₂Sn₂O₇ on Si", "family": "amorphous insulators on silicon, germanium and other cubic channels", "design": {"channel": "Si", "host": "Sc", "guest": "Sn", "share": 0.5, "nitrogen": 0}, "what": "one periodic stack of amorphous Sc₂Sn₂O₇ and Si(001), with two interfaces", "formula": "Sc22Sn22O93Si88", "method": "A stack is periodic, with two abrupt interfaces on Si(001), and has no native oxide, interlayer, hydrogen or fixed charge. The insulator has just enough extra anions to take the electrons of the faces' cut bonds. The insulator was melted and quenched between the faces by the learned potential PET-MAD, with every mass set to 25 u, under restraints that keep the channel whole, its back bonds free of anions, the anions apart and the film unpolarised. Then r²SCAN relaxed it for up to about eight steps at one k-point, with the channel's inner planes held, and lined up the two sides by the potentials at their atoms. The insulator's edges are medians over 6 cells of the glass alone, which PET-MAD quenched and r²SCAN relaxed. They are from PBE0 with 1/ε∞ of exact exchange, in one snapshot of PET-MAD's zero-point and 300 K vibrations. The channel's edges are HSE06's at r²SCAN's lattice, with the valence edge raised as spin–orbit coupling raises r²SCAN's. The code is our DFT code, but for the channel's lattice and spin–orbit shift and the glass's ε∞, which are VASP's.", "check_against_measurements": {"summary": "This method failed its check, against internal photoemission from one group on 12 channels and photoemission from seven groups on silicon. Between channels, a change in the insulator's conduction edge over the channel's valence edge was 0.68 eV off (root mean square), where 0.5 was allowed and predicting no change gives 0.70. A change of insulator was 0.69 eV off for electrons, against 0.64, and 0.87 for holes, against 0.92. Without silica, both were about twice as far off as predicting no change. Against internal photoemission, the conduction edges of insulators other than silica lay 0.5 eV too low on silicon, on average, and 0.5 eV too high on germanium. Barriers for holes were 0.7 eV too high on average, and Al₂O₃'s and HfO₂'s on silicon 0.9 to 2.3 eV too high. Nine of the alloy channels weren't compared, SiGe among them. The channel's gap, which the barrier for electrons subtracts, is unchecked, as are the density, the permittivity and the bonds.", "properties": {}}, "caveats": ["The potential feels no long-range field, and it sets where the ions near the interface end up, and so the interface's dipole. Melting eight pairs again in r²SCAN moved their mean barriers by up to 0.7 eV, and the standard errors leave that out.", "A stack has a gap if r²SCAN gives it over 0.3 eV at its one k-point. The others are averaged in, and the mean is unsound if they are the majority.", "By our own rule, a cell is partly crystallised if its cations' strongest Bragg peak is over half a perfect crystal's. Glassy ones have 0.15 to 0.4 of it, and some lie between.", "The hybrid's gaps of these glasses can miss those of real films by about 2 eV either way. Silica's is 9.9 eV against a measured 8.9 (Afanas'ev and Stesmans, 2000)."], "against_photoemission": "This very pair wasn't compared. In the check's LaScO₃ on Si, the insulator's conduction edge over the channel's valence edge is 0.18 eV below one group's measured value, and the barrier for holes is within 0.1 eV of what follows from that group's gap of the insulator. In the check's Sc₂O₃ on Si, the insulator's conduction edge over the channel's valence edge is 0.33 eV below one group's measured value, and the barrier for holes is 0.51 eV above what follows from that group's gap of the insulator. This design may miss by another amount.", "this_stack": {"electron_barrier_ev": null, "hole_barrier_ev": null, "r2scan_gap_at_one_k_point_ev": 0.129}, "mean_of_all_stacks": {"electron_barrier_ev": null, "hole_barrier_ev": null, "percent_with_a_gap": 40.0}, "partly_crystallised": false, "strongest_bragg_peak_of_the_cations": 0.22, "mean_atom_of_the_channel_faces": {"bonds_to_insulator_anions": 2.125, "bonds_to_insulator_cations": 0.0, "bonds_along_the_face": 0.0, "share_with_under_four_bonds": 0.0}, "largest_force_left_ev_angstrom": 0.067, "quench_ps": 14.1, "structure_from_learned_potential": {"lattice_angstrom": [[10.88, 0.0, 0.0], [0.0, 10.88, 0.0], [0.0, 0.0, 32.005]], "sites_fractional": [["Si", 0.019, 0.0241, 0.4234], ["Si", 0.2219, 0.2355, 0.4297], ["Si", 0.0353, 0.5076, 0.4269], ["Si", 0.2227, 0.7398, 0.4306], ["Si", 0.5214, 0.0246, 0.4251], ["Si", 0.7287, 0.2315, 0.4254], ["Si", 0.5279, 0.5254, 0.4293], ["Si", 0.7042, 0.7637, 0.4334], ["Si", 0.1307, 0.3709, 0.381], ["Si", 0.3722, 0.1326, 0.3866], ["Si", 0.1278, 0.8786, 0.3829], ["Si", 0.3744, 0.6299, 0.3882], ["Si", 0.6231, 0.3778, 0.3841], ["Si", 0.8732, 0.1282, 0.3818], ["Si", 0.62, 0.8848, 0.3806], ["Si", 0.8913, 0.6175, 0.3856], ["Si", 0.999, 0.2518, 0.3396], ["Si", 0.2544, 0.0032, 0.3414], ["Si", 0.0039, 0.751, 0.3403], ["Si", 0.2557, 0.5034, 0.3416], ["Si", 0.4973, 0.253, 0.3415], ["Si", 0.7533, 0.0007, 0.3393], ["Si", 0.4961, 0.7499, 0.3414], ["Si", 0.7512, 0.5011, 0.3419], ["Si", 0.125, 0.125, 0.2974], ["Si", 0.375, 0.375, 0.2974], ["Si", 0.125, 0.625, 0.2974], ["Si", 0.375, 0.875, 0.2974], ["Si", 0.625, 0.125, 0.2974], ["Si", 0.875, 0.375, 0.2974], ["Si", 0.625, 0.625, 0.2974], ["Si", 0.875, 0.875, 0.2974], ["Si", 0.0, 0.0, 0.2549], ["Si", 0.25, 0.25, 0.2549], ["Si", 0.0, 0.5, 0.2549], ["Si", 0.25, 0.75, 0.2549], ["Si", 0.5, 0.0, 0.2549], ["Si", 0.75, 0.25, 0.2549], ["Si", 0.5, 0.5, 0.2549], ["Si", 0.75, 0.75, 0.2549], ["Si", 0.125, 0.375, 0.2125], ["Si", 0.375, 0.125, 0.2125], ["Si", 0.125, 0.875, 0.2125], ["Si", 0.375, 0.625, 0.2125], ["Si", 0.625, 0.375, 0.2125], ["Si", 0.875, 0.125, 0.2125], ["Si", 0.625, 0.875, 0.2125], ["Si", 0.875, 0.625, 0.2125], ["Si", 0.0, 0.25, 0.17], ["Si", 0.25, 0.0, 0.17], ["Si", 0.0, 0.75, 0.17], ["Si", 0.25, 0.5, 0.17], ["Si", 0.5, 0.25, 0.17], ["Si", 0.75, 0.0, 0.17], ["Si", 0.5, 0.75, 0.17], ["Si", 0.75, 0.5, 0.17], ["Si", 0.125, 0.125, 0.1275], ["Si", 0.375, 0.375, 0.1275], ["Si", 0.125, 0.625, 0.1275], ["Si", 0.375, 0.875, 0.1275], ["Si", 0.625, 0.125, 0.1275], ["Si", 0.875, 0.375, 0.1275], ["Si", 0.625, 0.625, 0.1275], ["Si", 0.875, 0.875, 0.1275], ["Si", 0.0013, 0.0013, 0.0846], ["Si", 0.248, 0.2523, 0.082], ["Si", 0.0043, 0.4932, 0.0831], ["Si", 0.2518, 0.7474, 0.0849], ["Si", 0.5008, 0.9994, 0.0865], ["Si", 0.7529, 0.2487, 0.0877], ["Si", 0.4945, 0.5046, 0.0836], ["Si", 0.7536, 0.7462, 0.0826], ["Si", 0.1254, 0.3741, 0.0346], ["Si", 0.3819, 0.1254, 0.0435], ["Si", 0.1332, 0.88, 0.0427], ["Si", 0.3768, 0.6351, 0.0381], ["Si", 0.6202, 0.3652, 0.0479], ["Si", 0.8781, 0.1322, 0.0439], ["Si", 0.6249, 0.878, 0.0438], ["Si", 0.8722, 0.6063, 0.0396], ["Si", 0.9718, 0.2625, 0.9926], ["Si", 0.2795, 0.9824, 0.0025], ["Si", 0.992, 0.6902, 0.9861], ["Si", 0.2359, 0.5272, 0.9938], ["Si", 0.5245, 0.23, 0.0017], ["Si", 0.7305, 0.0273, 0.0051], ["Si", 0.493, 0.7829, 0.9947], ["Si", 0.7506, 0.4614, 0.0024], ["O", 0.9858, 0.1622, 0.7798], ["O", 0.1989, 0.3821, 0.7969], ["O", 0.2067, 0.1145, 0.6261], ["O", 0.8347, 0.5097, 0.5439], ["Sc", 0.1346, 0.0985, 0.9132], ["O", 0.4897, 0.3773, 0.7218], ["Sn", 0.0697, 0.3176, 0.7583], ["O", 0.8511, 0.3586, 0.981], ["O", 0.3913, 0.7318, 0.7311], ["O", 0.115, 0.6053, 0.9712], ["Sc", 0.9721, 0.4984, 0.8531], ["O", 0.9533, 0.2874, 0.7084], ["O", 0.5492, 0.4563, 0.5667], ["O", 0.4772, 0.9441, 0.4639], ["Sc", 0.2329, 0.3113, 0.8557], ["Sn", 0.9375, 0.1048, 0.8417], ["Sn", 0.9939, 0.7664, 0.6714], ["O", 0.2888, 0.9725, 0.726], ["Sn", 0.5481, 0.9168, 0.5234], ["O", 0.2463, 0.3527, 0.5706], ["O", 0.8026, 0.0593, 0.8875], ["O", 0.6317, 0.1312, 0.987], ["Sc", 0.2164, 0.0402, 0.7797], ["O", 0.5765, 0.7909, 0.6367], ["O", 0.5207, 0.9496, 0.8807], ["Sc", 0.6951, 0.6648, 0.664], ["O", 0.5955, 0.9102, 0.7231], ["Sc", 0.2022, 0.5917, 0.9002], ["O", 0.7555, 0.8038, 0.8848], ["O", 0.2553, 0.3048, 0.472], ["O", 0.1208, 0.9069, 0.6656], ["O", 0.495, 0.7388, 0.5374], ["Sc", 0.467, 0.8381, 0.7794], ["O", 0.7821, 0.9787, 0.5446], ["O", 0.6851, 0.5015, 0.8169], ["O", 0.4566, 0.714, 0.8269], ["O", 0.6235, 0.6403, 0.4358], ["O", 0.7477, 0.3199, 0.7664], ["O", 0.8524, 0.9577, 0.8137], ["O", 0.8424, 0.2768, 0.8516], ["O", 0.9538, 0.9709, 0.4645], ["Sc", 0.3994, 0.7636, 0.6044], ["Sn", 0.9812, 0.452, 0.6782], ["O", 0.7873, 0.5805, 0.6189], ["O", 0.6709, 0.5049, 0.9619], ["Sn", 0.6894, 0.9567, 0.8508], ["O", 0.1034, 0.5585, 0.5599], ["O", 0.3799, 0.9318, 0.6527], ["O", 0.9582, 0.4551, 0.7896], ["O", 0.6487, 0.6453, 0.7405], ["Sc", 0.4661, 0.7661, 0.8898], ["O", 0.3397, 0.6065, 0.5773], ["Sc", 0.1079, 0.9407, 0.6045], ["O", 0.2003, 0.0396, 0.966], ["O", 0.3604, 0.4571, 0.8737], ["O", 0.2949, 0.6832, 0.649], ["O", 0.9921, 0.7528, 0.5282], ["Sn", 0.8767, 0.875, 0.5081], ["Sn", 0.4268, 0.0861, 0.8497], ["O", 0.0254, 0.9653, 0.8866], ["O", 0.05, 0.6629, 0.8607], ["O", 0.2397, 0.8437, 0.5745], ["O", 0.4951, 0.3471, 0.8127], ["Sn", 0.7163, 0.4321, 0.5871], ["Sn", 0.4864, 0.4367, 0.9213], ["Sc", 0.7455, 0.8217, 0.7524], ["Sc", 0.4922, 0.5362, 0.8294], ["Sc", 0.8002, 0.3269, 0.9117], ["O", 0.282, 0.5571, 0.5012], ["O", 0.112, 0.4309, 0.8826], ["O", 0.8417, 0.7208, 0.42], ["Sc", 0.9449, 0.6323, 0.5801], ["O", 0.5067, 0.474, 0.4755], ["O", 0.3017, 0.7351, 0.9031], ["O", 0.122, 0.6282, 0.4319], ["O", 0.3122, 0.1615, 0.8917], ["O", 0.3784, 0.5237, 0.773], ["Sc", 0.8812, 0.3554, 0.5135], ["O", 0.2377, 0.7934, 0.4764], ["O", 0.9942, 0.0901, 0.5906], ["O", 0.9019, 0.719, 0.9474], ["O", 0.7176, 0.8244, 0.48], ["O", 0.0007, 0.2113, 0.9463], ["O", 0.3642, 0.9574, 0.8092], ["Sc", 0.9864, 0.8067, 0.8229], ["Sc", 0.3676, 0.3263, 0.7684], ["Sc", 0.1938, 0.7127, 0.5316], ["O", 0.3835, 0.8843, 0.986], ["O", 0.8253, 0.7909, 0.6929], ["O", 0.1179, 0.7286, 0.7183], ["Sn", 0.7957, 0.5276, 0.7663], ["O", 0.3159, 0.5013, 0.9517], ["Sn", 0.11, 0.2386, 0.5915], ["O", 0.12, 0.127, 0.438], ["O", 0.559, 0.5875, 0.8917], ["O", 0.5599, 0.7476, 0.9517], ["O", 0.794, 0.2924, 0.4644], ["Sn", 0.5022, 0.3474, 0.6597], ["O", 0.605, 0.1251, 0.8299], ["O", 0.09, 0.1888, 0.8587], ["O", 0.2273, 0.2076, 0.7314], ["O", 0.0341, 0.6003, 0.6442], ["O", 0.4668, 0.3034, 0.963], ["O", 0.7905, 0.2724, 0.5635], ["O", 0.1194, 0.4662, 0.7216], ["Sn", 0.4536, 0.5595, 0.5285], ["O", 0.101, 0.9166, 0.7983], ["Sn", 0.8208, 0.17, 0.7351], ["O", 0.9696, 0.809, 0.6097], ["Sn", 0.296, 0.1064, 0.6801], ["O", 0.6254, 0.3337, 0.8917], ["Sc", 0.2301, 0.5093, 0.6167], ["O", 0.6271, 0.1261, 0.4389], ["O", 0.6989, 0.0459, 0.6348], ["O", 0.0426, 0.2864, 0.5338], ["Sn", 0.1722, 0.4149, 0.516], ["Sn", 0.5669, 0.9623, 0.6644], ["O", 0.8348, 0.53, 0.7042], ["O", 0.0579, 0.3732, 0.6289], ["O", 0.8075, 0.9621, 0.9697], ["O", 0.5473, 0.5475, 0.6662], ["Sc", 0.8039, 0.1021, 0.5892], ["Sc", 0.7296, 0.6414, 0.9178], ["O", 0.3176, 0.1847, 0.8094], ["Sn", 0.6694, 0.3076, 0.8248], ["O", 0.0184, 0.4523, 0.4741], ["Sc", 0.8811, 0.9007, 0.9195], ["O", 0.6675, 0.3288, 0.6368], ["O", 0.8373, 0.4985, 0.8973], ["O", 0.4719, 0.1556, 0.6729], ["O", 0.0493, 0.8152, 0.0056], ["O", 0.6353, 0.8639, 0.8008], ["Sn", 0.2694, 0.8133, 0.692], ["O", 0.3317, 0.39, 0.6489], ["Sn", 0.1707, 0.6006, 0.7688], ["Sn", 0.4827, 0.5687, 0.7235], ["O", 0.867, 0.703, 0.7837]]}, "structure_after_r2scan": {"lattice_angstrom": [[10.88, 0.0, 0.0], [0.0, 10.88, 0.0], [0.0, 0.0, 32.005]], "sites_fractional": [["Si", 0.017, 0.0223, 0.4246], ["Si", 0.2198, 0.2342, 0.4298], ["Si", 0.0312, 0.5058, 0.4268], ["Si", 0.2193, 0.7368, 0.4311], ["Si", 0.5184, 0.0214, 0.4248], ["Si", 0.7245, 0.2288, 0.4255], ["Si", 0.5247, 0.5245, 0.4291], ["Si", 0.7022, 0.7611, 0.4332], ["Si", 0.1288, 0.3695, 0.3815], ["Si", 0.3699, 0.1317, 0.3871], ["Si", 0.125, 0.8769, 0.3824], ["Si", 0.3722, 0.6288, 0.3868], ["Si", 0.6207, 0.3773, 0.3831], ["Si", 0.8719, 0.1268, 0.3816], ["Si", 0.6185, 0.883, 0.3807], ["Si", 0.8888, 0.617, 0.3854], ["Si", 0.9985, 0.2505, 0.3399], ["Si", 0.253, 0.0026, 0.3418], ["Si", 0.002, 0.7484, 0.3405], ["Si", 0.2535, 0.5013, 0.3418], ["Si", 0.4956, 0.2507, 0.3418], ["Si", 0.7517, 0.999, 0.3398], ["Si", 0.4959, 0.7492, 0.3413], ["Si", 0.7509, 0.5013, 0.3422], ["Si", 0.125, 0.125, 0.2974], ["Si", 0.375, 0.375, 0.2974], ["Si", 0.125, 0.625, 0.2974], ["Si", 0.375, 0.875, 0.2974], ["Si", 0.625, 0.125, 0.2974], ["Si", 0.875, 0.375, 0.2974], ["Si", 0.625, 0.625, 0.2974], ["Si", 0.875, 0.875, 0.2974], ["Si", 0.0, 0.0, 0.2549], ["Si", 0.25, 0.25, 0.2549], ["Si", 0.0, 0.5, 0.2549], ["Si", 0.25, 0.75, 0.2549], ["Si", 0.5, 0.0, 0.2549], ["Si", 0.75, 0.25, 0.2549], ["Si", 0.5, 0.5, 0.2549], ["Si", 0.75, 0.75, 0.2549], ["Si", 0.125, 0.375, 0.2125], ["Si", 0.375, 0.125, 0.2125], ["Si", 0.125, 0.875, 0.2125], ["Si", 0.375, 0.625, 0.2125], ["Si", 0.625, 0.375, 0.2125], ["Si", 0.875, 0.125, 0.2125], ["Si", 0.625, 0.875, 0.2125], ["Si", 0.875, 0.625, 0.2125], ["Si", 0.0, 0.25, 0.17], ["Si", 0.25, 0.0, 0.17], ["Si", 0.0, 0.75, 0.17], ["Si", 0.25, 0.5, 0.17], ["Si", 0.5, 0.25, 0.17], ["Si", 0.75, 0.0, 0.17], ["Si", 0.5, 0.75, 0.17], ["Si", 0.75, 0.5, 0.17], ["Si", 0.125, 0.125, 0.1275], ["Si", 0.375, 0.375, 0.1275], ["Si", 0.125, 0.625, 0.1275], ["Si", 0.375, 0.875, 0.1275], ["Si", 0.625, 0.125, 0.1275], ["Si", 0.875, 0.375, 0.1275], ["Si", 0.625, 0.625, 0.1275], ["Si", 0.875, 0.875, 0.1275], ["Si", 0.0018, 0.0002, 0.0847], ["Si", 0.2487, 0.2514, 0.0821], ["Si", 0.004, 0.4935, 0.0835], ["Si", 0.2499, 0.7478, 0.0841], ["Si", 0.4993, 0.0002, 0.0862], ["Si", 0.7534, 0.2483, 0.0878], ["Si", 0.495, 0.5036, 0.0837], ["Si", 0.7529, 0.7467, 0.0833], ["Si", 0.1243, 0.3738, 0.0353], ["Si", 0.3786, 0.124, 0.042], ["Si", 0.1309, 0.8802, 0.0417], ["Si", 0.3754, 0.6318, 0.0377], ["Si", 0.6215, 0.3657, 0.0476], ["Si", 0.878, 0.1307, 0.044], ["Si", 0.6255, 0.8783, 0.0441], ["Si", 0.8715, 0.6076, 0.0407], ["Si", 0.9762, 0.2588, 0.9941], ["Si", 0.281, 0.9758, 0.0011], ["Si", 0.9866, 0.6928, 0.9868], ["Si", 0.2291, 0.5272, 0.9943], ["Si", 0.5235, 0.2312, 0.0022], ["Si", 0.7283, 0.0295, 0.0057], ["Si", 0.4947, 0.7783, 0.9969], ["Si", 0.7578, 0.4577, 0.003], ["O", 0.9647, 0.1678, 0.7813], ["O", 0.1859, 0.3795, 0.796], ["O", 0.1969, 0.111, 0.6256], ["O", 0.8267, 0.5075, 0.5446], ["Sc", 0.1301, 0.0918, 0.913], ["O", 0.477, 0.3757, 0.7217], ["Sn", 0.056, 0.3159, 0.7579], ["O", 0.858, 0.3558, 0.9806], ["O", 0.3826, 0.7305, 0.7307], ["O", 0.109, 0.6071, 0.9718], ["Sc", 0.9581, 0.5062, 0.8517], ["O", 0.939, 0.2852, 0.7082], ["O", 0.5417, 0.454, 0.565], ["O", 0.4728, 0.9422, 0.4639], ["Sc", 0.2176, 0.3112, 0.8554], ["Sn", 0.9204, 0.1125, 0.8441], ["Sn", 0.9845, 0.7636, 0.6714], ["O", 0.2801, 0.9697, 0.7255], ["Sn", 0.5382, 0.9144, 0.5236], ["O", 0.2366, 0.3487, 0.5708], ["O", 0.7909, 0.0574, 0.8884], ["O", 0.6308, 0.1336, 0.9867], ["Sc", 0.2088, 0.0385, 0.7795], ["O", 0.5666, 0.785, 0.6365], ["O", 0.5094, 0.9495, 0.8802], ["Sc", 0.6863, 0.6592, 0.6651], ["O", 0.5856, 0.9059, 0.7221], ["Sc", 0.1861, 0.5931, 0.9001], ["O", 0.742, 0.8047, 0.8855], ["O", 0.2508, 0.3013, 0.4729], ["O", 0.1114, 0.9032, 0.6651], ["O", 0.4855, 0.7363, 0.5368], ["Sc", 0.4575, 0.8363, 0.7798], ["O", 0.774, 0.9785, 0.5435], ["O", 0.6717, 0.5032, 0.8165], ["O", 0.4494, 0.7149, 0.8276], ["O", 0.6219, 0.6371, 0.4351], ["O", 0.7336, 0.3196, 0.7669], ["O", 0.8434, 0.9625, 0.8146], ["O", 0.8258, 0.2827, 0.8547], ["O", 0.9531, 0.9686, 0.4657], ["Sc", 0.3903, 0.7602, 0.6047], ["Sn", 0.9686, 0.449, 0.678], ["O", 0.7781, 0.5734, 0.6199], ["O", 0.6828, 0.4934, 0.9604], ["Sn", 0.679, 0.9566, 0.8511], ["O", 0.0948, 0.5552, 0.56], ["O", 0.3704, 0.9278, 0.6519], ["O", 0.9462, 0.4561, 0.7887], ["O", 0.6377, 0.6443, 0.7399], ["Sc", 0.4567, 0.7657, 0.8911], ["O", 0.3309, 0.6036, 0.577], ["Sc", 0.0968, 0.9373, 0.604], ["O", 0.2079, 0.0183, 0.9609], ["O", 0.3429, 0.4581, 0.8721], ["O", 0.2849, 0.6791, 0.649], ["O", 0.9843, 0.7506, 0.5284], ["Sn", 0.87, 0.8732, 0.5084], ["Sn", 0.4183, 0.088, 0.8495], ["O", 0.014, 0.9601, 0.8845], ["O", 0.0397, 0.6683, 0.861], ["O", 0.2283, 0.8381, 0.5749], ["O", 0.4825, 0.348, 0.8123], ["Sn", 0.7062, 0.4284, 0.5871], ["Sn", 0.4635, 0.4336, 0.92], ["Sc", 0.736, 0.8212, 0.7523], ["Sc", 0.4799, 0.5367, 0.8299], ["Sc", 0.7758, 0.3513, 0.9141], ["O", 0.273, 0.5525, 0.501], ["O", 0.0962, 0.4337, 0.8809], ["O", 0.8406, 0.719, 0.4205], ["Sc", 0.9357, 0.6287, 0.5805], ["O", 0.4986, 0.4733, 0.4749], ["O", 0.2925, 0.7316, 0.9032], ["O", 0.1203, 0.6251, 0.4314], ["O", 0.3045, 0.1664, 0.891], ["O", 0.3644, 0.5235, 0.7726], ["Sc", 0.874, 0.3545, 0.5137], ["O", 0.2342, 0.7908, 0.4768], ["O", 0.983, 0.0887, 0.5912], ["O", 0.8943, 0.719, 0.9481], ["O", 0.7136, 0.8205, 0.4801], ["O", 0.017, 0.2007, 0.9502], ["O", 0.3561, 0.958, 0.8092], ["Sc", 0.9789, 0.8164, 0.8249], ["Sc", 0.3554, 0.3251, 0.7684], ["Sc", 0.1848, 0.7088, 0.5319], ["O", 0.3878, 0.8792, 0.986], ["O", 0.816, 0.7883, 0.6926], ["O", 0.109, 0.7241, 0.7177], ["Sn", 0.784, 0.5303, 0.7668], ["O", 0.3014, 0.496, 0.9508], ["Sn", 0.0998, 0.236, 0.5918], ["O", 0.1181, 0.1249, 0.4378], ["O", 0.5426, 0.5856, 0.8936], ["O", 0.5616, 0.7418, 0.9536], ["O", 0.7875, 0.2915, 0.4644], ["Sn", 0.4896, 0.3456, 0.6598], ["O", 0.5954, 0.1265, 0.8301], ["O", 0.08, 0.1843, 0.8585], ["O", 0.2122, 0.203, 0.7309], ["O", 0.0236, 0.5974, 0.6443], ["O", 0.463, 0.3067, 0.9641], ["O", 0.7822, 0.2707, 0.5634], ["O", 0.107, 0.4631, 0.721], ["Sn", 0.4441, 0.5575, 0.5281], ["O", 0.0939, 0.9129, 0.7956], ["Sn", 0.8077, 0.17, 0.7367], ["O", 0.9583, 0.8062, 0.6099], ["Sn", 0.2844, 0.103, 0.68], ["O", 0.6055, 0.3388, 0.8908], ["Sc", 0.219, 0.5088, 0.6168], ["O", 0.6245, 0.1229, 0.4383], ["O", 0.685, 0.041, 0.6332], ["O", 0.0339, 0.2833, 0.5338], ["Sn", 0.1644, 0.4102, 0.5161], ["Sn", 0.5567, 0.956, 0.6637], ["O", 0.8237, 0.5287, 0.7046], ["O", 0.0425, 0.3709, 0.6279], ["O", 0.8037, 0.9627, 0.97], ["O", 0.5366, 0.5438, 0.6662], ["Sc", 0.7929, 0.1001, 0.589], ["Sc", 0.7161, 0.6468, 0.9203], ["O", 0.3077, 0.1837, 0.809], ["Sn", 0.6568, 0.3094, 0.8253], ["O", 0.0125, 0.4514, 0.474], ["Sc", 0.8723, 0.8991, 0.9198], ["O", 0.6526, 0.3245, 0.6356], ["O", 0.8231, 0.5123, 0.8945], ["O", 0.4584, 0.1546, 0.6727], ["O", 0.0451, 0.8205, 0.0039], ["O", 0.6263, 0.8674, 0.8001], ["Sn", 0.2599, 0.81, 0.6918], ["O", 0.3192, 0.3894, 0.6488], ["Sn", 0.1582, 0.597, 0.7686], ["Sn", 0.4714, 0.5668, 0.7236], ["O", 0.8542, 0.7043, 0.7844]]}, "definitions": "The barrier for holes is the channel's valence edge less the insulator's, and that for electrons is the insulator's conduction edge less the channel's. By our own rule, the glass's valence edge passes over one filled level for every 20 anions, which in oxides usually puts it 0.2 to 0.7 eV under the highest, and with nitrogen can put it further. Its conduction edge passes over up to as many empty levels that are spread over fewer than ten atoms.", "notes_on_the_results": {"why_null": "Most of this design's stacks have no gap, so charge can cross their interfaces and pin the line-up. The mean barriers are left null, as are those of each stack with no gap."}, "run_times": ["r²SCAN and HSE06 on the channel's crystal in our DFT code (8 atoms): 26 s on 16 vCPUs (Intel Xeon).", "melt, quench and vibrations of the glass with PET-MAD, 6 runs (110 atoms): 2,367 to 4,949 s each on 4 vCPUs (AMD EPYC).", "r²SCAN relaxation of the glass in our DFT code, 6 runs (110 atoms): 185 to 1,303 s each on 16 vCPUs (AMD EPYC, Intel Xeon).", "levels of the glass in our DFT code, once with HSE06 and twice with dielectric-dependent PBE0, 6 runs (110 atoms): 324 to 819 s each on 16 vCPUs (AMD EPYC, Intel Xeon).", "melt and quench of the insulator on the channel with PET-MAD, 10 runs (225 atoms): 967 to 1,393 s each on 16 vCPUs (AMD EPYC).", "r²SCAN relaxation of the stack in our DFT code, 10 runs (225 atoms): 146 to 430 s each on 16 vCPUs (AMD EPYC, Intel Xeon)."]}